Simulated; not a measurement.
{"material": "amorphous SiO₂/largely crystalline HfO₂ with an oxide layer of 75% Sc and 25% P", "family": "dipole layers between amorphous silica and largely crystalline hafnia", "design": {"dopant": "P", "codopant": "Sc", "share": 75}, "added_cations_1e14_per_cm2": {"P": 1.81, "Sc": 5.44}, "method": "Learned potentials made this structure. NEP89 quenched the two films, and PET-MAD relaxed them, and then, with every mass set to 25 u, melted the middle of the stack at 5000 K, held it at 3200 K for 4.5 ps, cooled it to 1400 K in 9 ps and then to 100 K, and relaxed it. r²SCAN at 500 eV (PAW, Γ point, dipole correction) then relaxed it for up to 12 steps, towards 0.12 eV/Å. Atoms tagged 0 stayed where the potentials put them, and those tagged 2 moved as one body. The undoped stacks' and crystalline oxides' values were calculated beforehand in the DFT code, with the same PAW files. A threshold shift is the vacuum step of a blank, which is the same stack with a layer of HfO₂, less this stack's. In trials with P alone, no chain of bonds joined the silica to the hafnia in 3 of 16 cells. The shift of such a cell is that of two separate faces with the oxide between them, and not of a bonded gate stack.", "check_against_measurements": "This method missed its check: for six elements, differences between mean shifts were 0.32 V off, where 0.25 was allowed and predicting no change gives 0.44. That supports a large change's direction, and not its size. The other quantities are unchecked. No measured shift was compared for P. Measured with Sc alone, in other stacks: −0.05 V for a whole film of its oxide, with fixed charge taken out (Adachi et al., ECS Transactions 11(4), 157, 2007).", "limits": "There is no silicon channel, gate metal or fixed charge, and the layer was put at the interface by hand. The potentials have no explicit long-range electrostatics. PET-MAD's energies favour large dipoles more than r²SCAN's do, so it probably exaggerates differences between layers. The slab's free faces can set its gap. The melt's height is fixed by an assumed volume for each oxide, which the added thickness mostly repeats.", "note": "This is one small glass. Its step scatters from glass to glass by 0.6 to 1.2 V, depending on the layer, so only the mean of many is a prediction. A state's shares are as the DFT code divides it among the atoms, and another division would give other shares.", "zero_of_the_shifts": "The blank only adds HfO₂ to HfO₂, which should shift nothing, yet its vacuum step lies 0.26 ± 0.05 V from that of the stack with no layer, for an unknown cause. So the zero of these shifts is unsure by about that much, and those from the blank were mostly more negative than the measured ones. This layer's mean shift is negative from the blank and positive from the stack with no layer, so the calculation doesn't show which way it moves a threshold.", "threshold_shift_of_all_cells_V": {"mean": -0.219, "standard_error": 0.077, "cells": 128, "mean_from_the_stack_with_no_layer": 0.046}, "r2SCAN": {"vacuum_step_hafnia_less_silica_eV": -0.442, "slab_gap_eV": 3.991, "highest_filled_state_shares": {"Si": 0.0, "O": 0.95, "Hf": 0.04, "Sc": 0.0, "P": 0.0}, "lowest_empty_state_shares": {"Si": 0.02, "O": 0.28, "Hf": 0.03, "Sc": 0.67, "P": 0.01}, "threshold_shift_V": -0.93, "largest_force_left_eV_per_angstrom": 0.092, "dopants": {"P": {"effective_coordination_number": 3.96, "oxygen_bond_angstrom": 1.541, "share_of_its_oxygens_on_Si": 0.25, "share_of_its_oxygens_on_Hf": 0.12}, "Sc": {"effective_coordination_number": 4.66, "oxygen_bond_angstrom": 2.042, "share_of_its_oxygens_on_Si": 0.33, "share_of_its_oxygens_on_Hf": 0.38}}, "Si_O_Si_bridges": 44, "oxygens_on_one_Si": 8, "O_O_bonds": 0}, "structure_from_the_learned_potentials": {"cell_angstrom": [10.5, 10.5, 29.0], "elements": "Si Si Si O Si O Si O O O O Si Si Si Si O O Si O Si Si O O Si O Si O O Si O O Si O Si O Si Si O Si Si Si O O O O O O O O Si O O O O Si O O O O O O O O O O O O O O O O O O Hf Hf O O O O O O O O O Hf O O O O O O O O Hf O O O Hf O Hf O O Hf O Hf Hf Hf O O O Hf O O Hf Hf O O Hf O O Hf Hf O O O Hf Hf O O Hf Hf O Hf O O O O Hf Hf O O Hf O O Sc O Sc O O Sc O P O O O Sc O O Sc P O O Sc O O O", "tags": "1011110001110111010111011010011010000100011100000101010010010000010101112111121121112221222121112212112211222222221122221121211112112121121212211111111111111111111111", "positions_angstrom": [[2.979, 6.884, 11.382], [4.583, 10.281, 6.151], [5.783, 5.857, 11.176], [8.84, 9.772, 11.776], [9.714, 8.479, 11.448], [8.463, 3.845, 10.121], [7.96, 3.932, 8.537], [3.571, 0.845, 5.393], [2.392, 4.998, 7.655], [2.35, 3.765, 13.182], [5.99, 6.714, 9.793], [7.531, 4.786, 13.436], [2.43, 1.911, 5.91], [3.272, 0.919, 11.464], [4.439, 3.292, 10.351], [3.047, 0.697, 9.89], [4.439, 0.126, 7.754], [1.862, 4.305, 11.705], [9.932, 1.533, 7.41], [9.378, 3.526, 11.448], [8.39, 0.776, 11.362], [4.398, 6.3, 11.862], [4.771, 2.489, 8.932], [3.673, 9.136, 13.194], [5.616, 4.304, 10.673], [3.667, 1.329, 8.556], [3.027, 6.809, 9.763], [2.744, 3.464, 5.482], [8.448, 7.494, 6.708], [6.854, 5.867, 12.382], [4.225, 10.386, 12.265], [3.612, 7.319, 6.438], [1.794, 5.903, 11.88], [7.721, 10.218, 5.97], [0.664, 5.128, 5.79], [2.115, 6.365, 8.487], [6.062, 6.389, 8.177], [9.321, 1.973, 11.967], [2.249, 4.91, 6.03], [8.604, 1.15, 8.263], [9.87, 1.815, 5.806], [2.946, 3.941, 10.518], [0.316, 8.666, 10.23], [9.019, 7.209, 10.638], [9.361, 3.34, 5.468], [0.924, 1.578, 5.341], [7.606, 2.42, 8.078], [9.434, 7.773, 7.986], [8.337, 8.736, 5.668], [10.09, 7.424, 9.388], [4.711, 6.505, 7.317], [4.34, 2.203, 11.593], [7.852, 10.403, 7.582], [6.907, 1.008, 11.868], [9.651, 4.77, 6.212], [9.295, 4.494, 7.785], [0.621, 6.235, 9.086], [6.132, 10.405, 5.624], [3.072, 6.178, 5.382], [8.952, 4.438, 12.701], [4.128, 8.732, 5.852], [7.008, 7.414, 7.402], [8.808, 6.131, 5.878], [6.715, 4.896, 8.166], [2.352, 7.602, 7.448], [10.313, 8.083, 12.924], [8.712, 0.802, 5.226], [2.746, 8.294, 12.143], [2.51, 1.845, 7.537], [8.794, 0.814, 9.793], [6.632, 3.454, 13.624], [0.454, 3.777, 11.183], [8.648, 1.647, 23.7], [3.197, 6.938, 19.515], [8.268, 10.234, 19.618], [5.742, 0.501, 14.825], [6.736, 10.471, 18.176], [8.618, 3.397, 21.746], [1.967, 1.629, 19.91], [4.757, 9.118, 16.389], [0.963, 8.633, 23.774], [4.809, 6.744, 18.165], [9.736, 5.061, 20.056], [4.456, 5.154, 20.147], [4.772, 5.135, 22.23], [8.651, 8.639, 23.71], [8.615, 10.386, 21.754], [10.126, 5.178, 16.51], [5.892, 3.388, 21.934], [3.402, 1.639, 23.712], [8.621, 6.897, 21.744], [4.522, 1.614, 20.157], [0.648, 6.891, 21.944], [3.031, 3.408, 19.614], [4.165, 0.662, 17.871], [2.089, 5.196, 19.333], [3.403, 8.63, 23.7], [7.362, 6.888, 23.326], [2.008, 8.648, 19.859], [10.028, 5.143, 22.231], [7.298, 8.359, 19.509], [7.07, 8.065, 16.61], [7.356, 3.392, 23.326], [3.369, 6.868, 21.752], [8.565, 6.698, 19.584], [3.114, 10.45, 19.562], [10.028, 8.638, 22.243], [3.362, 10.392, 21.755], [3.363, 3.379, 21.746], [3.401, 5.126, 23.706], [10.028, 1.64, 22.238], [0.961, 1.641, 23.768], [0.958, 5.141, 23.764], [7.359, 10.39, 23.334], [5.784, 8.622, 18.055], [10.032, 10.191, 14.29], [0.64, 3.39, 21.948], [2.113, 10.386, 23.344], [6.212, 8.636, 23.758], [0.641, 10.388, 21.96], [8.472, 3.352, 19.668], [5.819, 5.016, 18.581], [6.207, 5.139, 23.755], [9.684, 10.367, 18.213], [8.648, 5.147, 23.697], [1.397, 5.134, 17.288], [5.784, 1.721, 18.591], [7.886, 5.339, 14.932], [7.301, 1.638, 19.956], [2.111, 6.882, 23.337], [0.551, 8.694, 18.443], [1.892, 7.108, 17.792], [4.771, 1.64, 22.236], [9.798, 8.61, 20.132], [6.209, 1.645, 23.759], [9.827, 1.71, 20.138], [1.673, 3.191, 17.939], [4.779, 8.634, 22.233], [0.473, 1.579, 18.475], [5.887, 10.389, 21.95], [9.474, 2.899, 17.897], [2.112, 3.386, 23.335], [5.894, 6.885, 21.935], [1.679, 10.405, 17.963], [5.744, 1.762, 13.247], [1.852, 1.102, 12.143], [8.671, 6.958, 16.201], [4.912, 8.333, 13.751], [1.242, 2.366, 14.954], [8.441, 4.123, 16.623], [3.714, 2.379, 14.768], [9.742, 8.692, 14.277], [4.509, 3.45, 18.238], [10.391, 7.973, 15.441], [7.689, 5.713, 17.682], [6.279, 9.012, 14.97], [2.457, 4.5, 15.598], [8.239, 8.394, 14.334], [1.184, 0.672, 13.891], [2.468, 3.276, 14.678], [2.753, 9.933, 14.346], [6.968, 3.3, 17.929], [4.018, 0.339, 15.886], [4.514, 8.807, 19.814], [9.62, 7.348, 17.976], [7.165, 5.055, 20.028]]}, "structure_after_r2SCAN": {"cell_angstrom": [10.5, 10.5, 29.0], "elements": "Si Si Si O Si O Si O O O O Si Si Si Si O O Si O Si Si O O Si O Si O O Si O O Si O Si O Si Si O Si Si Si O O O O O O O O Si O O O O Si O O O O O O O O O O O O O O O O O O Hf Hf O O O O O O O O O Hf O O O O O O O O Hf O O O Hf O Hf O O Hf O Hf Hf Hf O O O Hf O O Hf Hf O O Hf O O Hf Hf O O O Hf Hf O O Hf Hf O Hf O O O O Hf Hf O O Hf O O Sc O Sc O O Sc O P O O O Sc O O Sc P O O Sc O O O", "tags": "1011110001110111010111011010011010000100011100000101010010010000010101112111121121112221222121112212112211222222221122221121211112112121121212211111111111111111111111", "positions_angstrom": [[2.969, 6.82, 11.352], [4.583, 10.281, 6.151], [5.762, 5.83, 11.156], [8.835, 9.778, 11.77], [9.763, 8.53, 11.434], [8.45, 3.83, 10.108], [7.96, 3.932, 8.537], [3.571, 0.845, 5.393], [2.392, 4.998, 7.655], [2.365, 3.697, 13.072], [5.973, 6.712, 9.789], [7.522, 4.724, 13.34], [2.43, 1.911, 5.91], [3.25, 0.904, 11.434], [4.431, 3.284, 10.338], [3.028, 0.678, 9.865], [4.439, 0.126, 7.754], [1.844, 4.262, 11.627], [9.932, 1.533, 7.41], [9.379, 3.49, 11.412], [8.358, 0.765, 11.329], [4.363, 6.203, 11.853], [4.771, 2.489, 8.932], [3.695, 9.074, 13.086], [5.619, 4.282, 10.643], [3.667, 1.329, 8.556], [3.055, 6.77, 9.737], [2.744, 3.464, 5.482], [8.448, 7.494, 6.708], [6.852, 5.846, 12.336], [4.216, 10.367, 12.203], [3.612, 7.319, 6.438], [1.755, 5.86, 11.821], [7.721, 10.218, 5.97], [0.664, 5.128, 5.79], [2.115, 6.365, 8.487], [6.062, 6.389, 8.177], [9.271, 1.956, 11.965], [2.249, 4.91, 6.03], [8.604, 1.15, 8.263], [9.87, 1.815, 5.806], [2.938, 3.934, 10.444], [0.322, 8.726, 10.179], [9.07, 7.233, 10.666], [9.361, 3.34, 5.468], [0.924, 1.578, 5.341], [7.606, 2.42, 8.078], [9.434, 7.773, 7.986], [8.337, 8.736, 5.668], [10.104, 7.45, 9.388], [4.711, 6.505, 7.317], [4.304, 2.192, 11.567], [7.852, 10.403, 7.582], [6.854, 0.967, 11.763], [9.651, 4.77, 6.212], [9.295, 4.494, 7.785], [0.626, 6.254, 9.092], [6.132, 10.405, 5.624], [3.072, 6.178, 5.382], [8.97, 4.431, 12.642], [4.128, 8.732, 5.852], [7.008, 7.414, 7.402], [8.808, 6.131, 5.878], [6.715, 4.896, 8.166], [2.352, 7.602, 7.448], [10.46, 8.211, 12.887], [8.712, 0.802, 5.226], [2.753, 8.257, 12.041], [2.51, 1.845, 7.537], [8.832, 0.803, 9.78], [6.639, 3.383, 13.492], [0.45, 3.702, 11.107], [8.71, 1.446, 23.469], [3.266, 6.746, 19.294], [8.37, 10.049, 19.392], [5.777, 0.373, 14.73], [6.834, 10.288, 17.969], [8.68, 3.197, 21.514], [2.027, 1.432, 19.674], [4.806, 8.916, 16.198], [1.026, 8.432, 23.542], [4.898, 6.569, 17.966], [9.806, 4.852, 19.816], [4.517, 4.949, 19.91], [4.835, 4.934, 21.999], [8.714, 8.438, 23.478], [8.678, 10.185, 21.522], [10.175, 4.998, 16.258], [5.955, 3.188, 21.702], [3.465, 1.439, 23.481], [8.683, 6.696, 21.513], [4.582, 1.436, 19.937], [0.71, 6.69, 21.713], [3.104, 3.22, 19.389], [4.274, 0.421, 17.718], [2.144, 5.018, 19.145], [3.466, 8.429, 23.469], [7.424, 6.687, 23.095], [2.071, 8.463, 19.607], [10.09, 4.942, 22.0], [7.379, 8.164, 19.286], [7.136, 7.904, 16.442], [7.419, 3.192, 23.095], [3.431, 6.668, 21.521], [8.627, 6.495, 19.373], [3.171, 10.259, 19.364], [10.09, 8.437, 22.012], [3.425, 10.191, 21.524], [3.426, 3.178, 21.515], [3.464, 4.925, 23.475], [10.091, 1.44, 22.007], [1.024, 1.44, 23.537], [1.021, 4.94, 23.533], [7.422, 10.189, 23.103], [5.847, 8.457, 17.889], [9.96, 10.206, 14.337], [0.703, 3.19, 21.716], [2.175, 10.186, 23.112], [6.275, 8.435, 23.526], [0.704, 10.187, 21.729], [8.547, 3.162, 19.444], [5.887, 4.83, 18.362], [6.27, 4.938, 23.524], [9.761, 10.175, 17.958], [8.711, 4.946, 23.466], [1.413, 4.973, 17.124], [5.879, 1.535, 18.401], [7.858, 5.247, 14.833], [7.368, 1.458, 19.751], [2.174, 6.682, 23.106], [0.629, 8.51, 18.183], [1.992, 6.916, 17.559], [4.834, 1.439, 22.005], [9.874, 8.442, 19.889], [6.272, 1.445, 23.528], [9.888, 1.492, 19.892], [1.743, 3.026, 17.739], [4.842, 8.433, 22.002], [0.549, 1.392, 18.237], [5.95, 10.189, 21.718], [9.558, 2.717, 17.662], [2.174, 3.186, 23.104], [5.956, 6.684, 21.704], [1.772, 10.231, 17.69], [5.706, 1.687, 13.199], [1.827, 1.053, 12.111], [8.732, 6.789, 16.045], [4.967, 8.279, 13.562], [1.316, 2.26, 14.845], [8.496, 3.939, 16.414], [3.777, 2.26, 14.566], [9.774, 8.692, 14.245], [4.587, 3.249, 18.01], [10.434, 7.973, 15.402], [7.776, 5.536, 17.502], [6.333, 8.879, 14.83], [2.56, 4.376, 15.47], [8.31, 8.271, 14.178], [1.178, 0.552, 13.842], [2.537, 3.166, 14.54], [2.752, 9.81, 14.247], [7.053, 3.12, 17.718], [4.038, 0.135, 15.775], [4.583, 8.609, 19.629], [9.741, 7.094, 17.792], [7.222, 4.851, 19.817]]}, "run_times": ["melt and quench of 2 cells with the learned potential PET-MAD, 64 runs (166 atoms): 2,189 to 5,757 s each on 4 vCPUs (AMD EPYC, Intel Xeon).", "r²SCAN relaxation, 128 runs (166 atoms): 149 to 872 s each on 16 vCPUs (AMD EPYC, Intel Xeon).", "HSE06 single point, 4 runs (166 atoms): 520 to 951 s each on 16 vCPUs (AMD EPYC, Intel Xeon)."]}